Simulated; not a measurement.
{"formula": "Sr2InTaO6", "space_group": "C2/m", "property": "refractive index and optical absorption", "method": {"name": "r²SCAN by independent particles, moved to HSE06's gap, without excitons, local fields, phonons or spin–orbit coupling", "program": "dft", "known_error": "In our tests on 54 crystals with direct gaps over 1.2 eV, it missed the refractive index measured below the gap by 3% on average, while Abbe numbers were about a quarter too high, and absorption near the edge was often only half the measured."}, "notes": ["The onsets share the error of HSE06's gap. In our tests on 35 oxides of early transition metals to which it gave over 4 eV, HSE06's gap was always wider than the measured one, mostly an edge of absorption, by 1.0 eV on average.", "Coordinates of k are in the reciprocal axes of the conventional cell.", "The remaining notes are on the crystal's structure and ground state.", "In a wide-gap oxide of Ti, V, Nb, Ta, Mo or W, the gap in r²SCAN is typically 0 to 15% below the measured edge of absorption, by our tests."], "values": {"refractive_index_at_long_wavelengths": 1.97, "electronic_permittivity": 3.88, "refractive_index_at_589_nm": 2.0, "refractive_index_at_589_nm_by_polarisation": {"along b": 2.0, "nearly perpendicular to the bc plane": 2.0, "at 10° from c": 2.02}, "birefringence_at_long_wavelengths": 0.019, "birefringence_at_589_nm": 0.02, "abbe_number": 39, "onset_of_direct_absorption_at_1_per_μm_eV": 6.2, "onset_above_band_gap_eV": 0.45, "onset_of_direct_absorption_at_10_per_μm_eV": 6.27, "direct_absorption_at_589_nm_per_μm": 0, "efficiency_of_an_ideal_solar_cell_0.5_μm_thick_by_direct_absorption_percent": 0.0}, "structure": {"cell": {"a": 9.922, "b": 5.746, "c": 5.784, "beta": 125.37}, "sites": [["Sr", "4i", 0.2495, 0, 0.7411], ["In", "2a", 0, 0, 0], ["Ta", "2d", 0, 0.5, 0.5], ["O", "4i", 0.261, 0, 0.1849], ["O", "8j", 0.0415, 0.2585, 0.3029]], "relaxed_in": "r²SCAN", "starting_structure": "a calculated one from the Materials Project"}, "ground_state": {"method": "r²SCAN", "program": "dft", "energy_above_hull_meV_per_atom": 0, "magnetic_order": "none"}, "notes_on_the_results": {"notes": ["Every transition is moved up by 1.07 eV, which makes the least direct gap 5.75 eV, as in HSE06. That is also its band gap.", "The transition across r²SCAN's least direct gap, at the zone-boundary point k = (1, 0, 0), is forbidden or nearly so: its Kane energy 2|p|²/m is under 0.01 eV. The first transition at that point whose mean Kane energy is 1 eV or more lies 0.70 eV higher.", "Direct absorption that is under 1 per μm, but can still matter in a thick piece, begins at the least direct gap of 5.75 eV.", "The polarisations' onsets lie close together: their spread, from where one reaches 1 per μm to where all do, is 0.02 eV.", "Up to 13 eV, the mean ε₂, smoothed, has peaks of 6.5 at 7.3 eV, 4.2 at 9.5 eV and 3.9 at 11.9 eV."]}, "run_times": {"this_property": ["HSE06 single point with band energies (10 atoms, 48 k-points, bands at 4 k-points): 83 s on 16 vCPUs (Intel Xeon).", "r²SCAN single point with independent-particle optics, 2 runs (10 atoms, 5×5×5 k-mesh): 12 s (1 k-point for the optics, 35 empty bands) and 4.8 min (45 empty bands) on 4 vCPUs (Intel Xeon).", "Together these used 42 vCPU-minutes."]}}